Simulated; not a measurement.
{"formula": "CaMgAg", "space_group": "Pnma", "property": "electric field gradients and quadrupole couplings", "method": {"name": "r²SCAN", "program": "dft", "known_error": "In our tests on 74 crystals, 83 quadrupole couplings of various elements lay typically 10% from the measured ones, and within 25% four times in five, though small ones can be far off."}, "notes": ["The gradients are for atoms at rest. Vzz is the tensor's principal value of largest size. A coupling is the size of eQVzz/h, for the isotope's tabulated quadrupole moment Q (Stone, IAEA, INDC(NDS)-0833, 2021)."], "caution": "Some of these results are doubtful; see the notes after them.", "values": {"sites": {"Ca": {"Vzz_1e21_V_per_m2": 1.12, "asymmetry": 0.33, "isotope": "43Ca", "quadrupole_coupling_size_MHz": 1.11, "highest_NQR_line_MHz": 0.234}, "Mg": {"Vzz_1e21_V_per_m2": -0.48, "asymmetry": 0.05, "Vzz_axis": "at 59° to its shortest bond (to Ag)", "isotope": "25Mg", "quadrupole_coupling_size_MHz": 2.3, "highest_NQR_line_MHz": 0.689}, "Ag": {"Vzz_1e21_V_per_m2": 5.18, "asymmetry": 0.92}}}, "structure": {"cell": {"a": 7.489, "b": 4.503, "c": 8.83}, "sites": [["Ca", "4c", 0.0355, 0.25, 0.1763], ["Mg", "4c", 0.1381, 0.25, 0.5589], ["Ag", "4c", 0.2656, 0.25, 0.8718]], "relaxed_in": "r²SCAN", "starting_structure": "a calculated one from the Materials Cloud three-dimensional crystals database, as copied in the data set Massive Atomic Diversity"}, "ground_state": {"method": "r²SCAN", "program": "dft", "energy_above_hull_meV_per_atom": 0, "magnetic_order": "none"}, "notes_on_the_results": {"notes": ["At Ca and Ag, a coarser mesh of k-points may change the gradient by up to a quarter, or by 0.04 × 10²¹ V/m² where it is small.", "Where the asymmetry is near 1, Vzz's sign and axis say little."]}, "run_times": {"this_property": ["r²SCAN single point with electric field gradients, 2 runs (12 atoms): 12 s (320 k-points) and 21 s (600 k-points) on 16 vCPUs."]}}